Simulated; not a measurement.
{"material": "amorphous Mg₀.₅Si₀.₅O₀.₉₁N₀.₃₉ on GaN", "family": "amorphous insulators on GaN and silicon carbide", "design": {"channel": "GaN", "host": "Mg", "guest": "Si", "share": 0.5, "nitrogen": 0.3}, "what": "one periodic stack of amorphous Mg₀.₅Si₀.₅O₀.₉₁N₀.₃₉ and GaN(0001), with two interfaces", "formula": "Ga120Mg30H18N146O60Si30", "method": "Quenched from the melt with the learned potential PET-MAD, and partly relaxed in r²SCAN with the channel's inner planes held. The barriers use this stack's line-up, HSE06 edges for the channel, and dielectric-dependent PBE0 edges for the vibrating glass. The channel is two mirrored halves, whose backs are capped with hydrogen and face each other across a gap.", "check_against_measurements": {"summary": "Barriers for holes were compared with 18 photoemission values from three groups, mostly of simple oxides on GaN. A change of insulator within one group's values was 0.63 eV off, against 1.03 eV for predicting no change, but among the metal oxides alone it was hardly better than predicting no change. Barriers for electrons failed the same check (1.6 eV off, no better than no change), and oxynitrides, the interface's own dipole and the other properties are unchecked.", "properties": {"barrier for holes": {"bar": "missed, with an error in a change of 0.63 eV, where 0.5 was allowed and predicting no change gives 1.03", "least_change_taken_as_resolved": "0.65 eV"}}, "failed": {"barrier for electrons": "an error in a change of 1.63 eV, against a bar of 0.50 and 1.60 for predicting no change"}}, "known_limit": "Against 12 measured cases on GaN and SiC, ten of this method's conduction edges were within about 0.8 eV, as often high as low. MgO's was about 3 eV too low, and that of an oxide of Al and Ti 1.5 eV too high. So a change in the barrier for electrons between insulators was no better than predicting none.", "caveats": ["By our own rule, a cell is partly crystallised if its cations' strongest Bragg peak is over half a perfect crystal's. Glassy ones have 0.15 to 0.4 of it, and some lie between.", "The hybrid's gaps of these glasses can miss those of real films by about 2 eV either way. Silica's is 9.9 eV against a measured 8.9 (Afanas'ev and Stesmans, 2000), and MgO's barriers on GaN are 2.3 eV for holes and 0.1 for electrons, against a measured 1.2 and 2.8 (Supardan and colleagues, 2019)."], "why_null": "On GaN, this method put the conduction edge about 3 eV too low for MgO, and 1.5 eV too high for an oxide of Al and Ti, so it gives no barrier for electrons for insulators like those.", "against_photoemission": "This very pair wasn't compared. In the check's MgO on GaN, the insulator's conduction edge over the channel's valence edge is 2.91 eV below one group's measured value, and the barrier for holes is 1.12 eV above one group's measured value. In the check's SiO₂ on GaN, the barrier for holes is within 0.1 eV of the median of 2 series of measurements (whose values span 1.2 eV). Nitrogen moves the valence edge, and this design may miss by another amount.", "quench_ps": 13.8, "partly_crystallised": false, "strongest_bragg_peak_of_the_cations": 0.213, "barriers_ev": {"electrons": null, "holes": -0.32}, "r2scan_gap_at_one_k_point_ev": 0.634, "largest_force_left_ev_angstrom": 0.102, "structure_from_learned_potential": {"lattice_angstrom": [[9.567, 5.524, 0.0], [-9.567, 5.524, 0.0], [0.0, 0.0, 48.021]], "sites_fractional": [["Ga", 0.9973, 0.5037, 0.5841], ["Ga", 0.1585, 0.8308, 0.5829], ["Ga", 0.9997, 0.0041, 0.5843], ["Ga", 0.1665, 0.3348, 0.5817], ["Ga", 0.3292, 0.6682, 0.5847], ["Ga", 0.334, 0.1649, 0.5858], ["Ga", 0.5012, 0.5012, 0.584], ["Ga", 0.6627, 0.8328, 0.5815], ["Ga", 0.4985, 0.9951, 0.5866], ["Ga", 0.6699, 0.3326, 0.5828], ["Ga", 0.8277, 0.6664, 0.5818], ["Ga", 0.8344, 0.1712, 0.5839], ["N", 0.1635, 0.6678, 0.5705], ["N", 0.3309, 0.9974, 0.5723], ["N", 0.169, 0.1671, 0.571], ["N", 0.3347, 0.5021, 0.5714], ["N", 0.4969, 0.8321, 0.5701], ["N", 0.4997, 0.3325, 0.5722], ["N", 0.662, 0.6668, 0.5695], ["N", 0.8322, 0.0009, 0.5716], ["N", 0.6631, 0.1614, 0.5707], ["N", 0.8305, 0.5008, 0.5694], ["N", 0.9965, 0.8374, 0.5704], ["N", 0.002, 0.3392, 0.5697], ["Ga", 0.1661, 0.6663, 0.53], ["Ga", 0.3338, 0.9998, 0.5308], ["Ga", 0.1675, 0.1664, 0.5301], ["Ga", 0.334, 0.501, 0.5302], ["Ga", 0.4991, 0.8336, 0.5299], ["Ga", 0.4999, 0.333, 0.5305], ["Ga", 0.6659, 0.6664, 0.5292], ["Ga", 0.8337, 0.0006, 0.5301], ["Ga", 0.6658, 0.1651, 0.5302], ["Ga", 0.8333, 0.4997, 0.5294], ["Ga", 0.9999, 0.8343, 0.5297], ["Ga", 0.0, 0.3345, 0.5296], ["N", 0.0, 0.5, 0.5169], ["N", 0.1667, 0.8333, 0.5169], ["N", 0.0, 0.0, 0.5169], ["N", 0.1667, 0.3333, 0.5169], ["N", 0.3333, 0.6667, 0.5169], ["N", 0.3333, 0.1667, 0.5169], ["N", 0.5, 0.5, 0.5169], ["N", 0.6667, 0.8333, 0.5169], ["N", 0.5, 0.0, 0.5169], ["N", 0.6667, 0.3333, 0.5169], ["N", 0.8333, 0.6667, 0.5169], ["N", 0.8333, 0.1667, 0.5169], ["Ga", 0.0, 0.5, 0.4761], ["Ga", 0.1667, 0.8333, 0.4761], ["Ga", 0.0, 0.0, 0.4761], ["Ga", 0.1667, 0.3333, 0.4761], ["Ga", 0.3333, 0.6667, 0.4761], ["Ga", 0.3333, 0.1667, 0.4761], ["Ga", 0.5, 0.5, 0.4761], ["Ga", 0.6667, 0.8333, 0.4761], ["Ga", 0.5, 0.0, 0.4761], ["Ga", 0.6667, 0.3333, 0.4761], ["Ga", 0.8333, 0.6667, 0.4761], ["Ga", 0.8333, 0.1667, 0.4761], ["N", 0.1667, 0.6667, 0.4628], ["N", 0.3333, 1.0, 0.4628], ["N", 0.1667, 0.1667, 0.4628], ["N", 0.3333, 0.5, 0.4628], ["N", 0.5, 0.8333, 0.4628], ["N", 0.5, 0.3333, 0.4628], ["N", 0.6667, 0.6667, 0.4628], ["N", 0.8333, 1.0, 0.4628], ["N", 0.6667, 0.1667, 0.4628], ["N", 0.8333, 0.5, 0.4628], ["N", 0.0, 0.8333, 0.4628], ["N", 1.0, 0.3333, 0.4628], ["Ga", 0.1667, 0.6667, 0.422], ["Ga", 0.3333, 1.0, 0.422], ["Ga", 0.1667, 0.1667, 0.422], ["Ga", 0.3333, 0.5, 0.422], ["Ga", 0.5, 0.8333, 0.422], ["Ga", 0.5, 0.3333, 0.422], ["Ga", 0.6667, 0.6667, 0.422], ["Ga", 0.8333, 1.0, 0.422], ["Ga", 0.6667, 0.1667, 0.422], ["Ga", 0.8333, 0.5, 0.422], ["Ga", 0.0, 0.8333, 0.422], ["Ga", 1.0, 0.3333, 0.422], ["N", 0.0, 0.5, 0.4087], ["N", 0.1667, 0.8333, 0.4087], ["N", 0.0, 0.0, 0.4087], ["N", 0.1667, 0.3333, 0.4087], ["N", 0.3333, 0.6667, 0.4087], ["N", 0.3333, 0.1667, 0.4087], ["N", 0.5, 0.5, 0.4087], ["N", 0.6667, 0.8333, 0.4087], ["N", 0.5, 0.0, 0.4087], ["N", 0.6667, 0.3333, 0.4087], ["N", 0.8333, 0.6667, 0.4087], ["N", 0.8333, 0.1667, 0.4087], ["Ga", 0.0, 0.5, 0.3679], ["Ga", 0.1667, 0.8333, 0.3679], ["Ga", 0.0, 0.0, 0.3679], ["Ga", 0.1667, 0.3333, 0.3679], ["Ga", 0.3333, 0.6667, 0.3679], ["Ga", 0.3333, 0.1667, 0.3679], ["Ga", 0.5, 0.5, 0.3679], ["Ga", 0.6667, 0.8333, 0.3679], ["Ga", 0.5, 0.0, 0.3679], ["Ga", 0.6667, 0.3333, 0.3679], ["Ga", 0.8333, 0.6667, 0.3679], ["Ga", 0.8333, 0.1667, 0.3679], ["N", 0.1667, 0.6667, 0.3546], ["N", 0.3333, 1.0, 0.3546], ["N", 0.1667, 0.1667, 0.3546], ["N", 0.3333, 0.5, 0.3546], ["N", 0.5, 0.8333, 0.3546], ["N", 0.5, 0.3333, 0.3546], ["N", 0.6667, 0.6667, 0.3546], ["N", 0.8333, 1.0, 0.3546], ["N", 0.6667, 0.1667, 0.3546], ["N", 0.8333, 0.5, 0.3546], ["N", 0.0, 0.8333, 0.3546], ["N", 1.0, 0.3333, 0.3546], ["H", 0.3333, 1.0, 0.3334], ["H", 0.1667, 0.1667, 0.3334], ["H", 0.3333, 0.5, 0.3334], ["H", 0.5, 0.8333, 0.3334], ["H", 0.6667, 0.6667, 0.3334], ["H", 0.6667, 0.1667, 0.3334], ["H", 0.8333, 0.5, 0.3334], ["H", 0.0, 0.8333, 0.3334], ["H", 1.0, 0.3333, 0.3334], ["Ga", 0.0007, 0.4931, 0.9989], ["Ga", 0.1654, 0.831, 0.0006], ["Ga", 0.0026, 0.0072, 0.0014], ["Ga", 0.1724, 0.3394, 0.0006], ["Ga", 0.3328, 0.6622, 0.9987], ["Ga", 0.3314, 0.1643, 0.0016], ["Ga", 0.4992, 0.4968, 0.0043], ["Ga", 0.6728, 0.8265, 0.9979], ["Ga", 0.4914, 0.997, 0.9982], ["Ga", 0.6705, 0.3276, 0.9952], ["Ga", 0.8328, 0.6674, 0.0067], ["Ga", 0.8335, 0.162, 0.002], ["N", 0.1631, 0.6622, 0.0124], ["N", 0.3305, 0.996, 0.0146], ["N", 0.1687, 0.171, 0.0153], ["N", 0.3348, 0.5021, 0.0158], ["N", 0.5041, 0.8338, 0.0104], ["N", 0.507, 0.3292, 0.012], ["N", 0.6672, 0.6641, 0.0157], ["N", 0.8308, 0.9954, 0.014], ["N", 0.6624, 0.163, 0.0116], ["N", 0.8327, 0.4967, 0.0107], ["N", 0.9998, 0.8356, 0.013], ["N", 0.0009, 0.3316, 0.0138], ["Ga", 0.1668, 0.6658, 0.0536], ["Ga", 0.3337, 0.9997, 0.0546], ["Ga", 0.1673, 0.1681, 0.0549], ["Ga", 0.3324, 0.5002, 0.0552], ["Ga", 0.5007, 0.8335, 0.0527], ["Ga", 0.5014, 0.3319, 0.0537], ["Ga", 0.6657, 0.6674, 0.0558], ["Ga", 0.8325, 0.9989, 0.0543], ["Ga", 0.665, 0.1658, 0.0533], ["Ga", 0.8329, 0.4972, 0.0541], ["Ga", 0.002, 0.8357, 0.0549], ["Ga", 0.0011, 0.3333, 0.0543], ["N", 0.0, 0.5, 0.0674], ["N", 0.1667, 0.8333, 0.0674], ["N", 0.0, 0.0, 0.0674], ["N", 0.1667, 0.3333, 0.0674], ["N", 0.3333, 0.6667, 0.0674], ["N", 0.3333, 0.1667, 0.0674], ["N", 0.5, 0.5, 0.0674], ["N", 0.6667, 0.8333, 0.0674], ["N", 0.5, 0.0, 0.0674], ["N", 0.6667, 0.3333, 0.0674], ["N", 0.8333, 0.6667, 0.0674], ["N", 0.8333, 0.1667, 0.0674], ["Ga", 0.0, 0.5, 0.1082], ["Ga", 0.1667, 0.8333, 0.1082], ["Ga", 0.0, 0.0, 0.1082], ["Ga", 0.1667, 0.3333, 0.1082], ["Ga", 0.3333, 0.6667, 0.1082], ["Ga", 0.3333, 0.1667, 0.1082], ["Ga", 0.5, 0.5, 0.1082], ["Ga", 0.6667, 0.8333, 0.1082], ["Ga", 0.5, 0.0, 0.1082], ["Ga", 0.6667, 0.3333, 0.1082], ["Ga", 0.8333, 0.6667, 0.1082], ["Ga", 0.8333, 0.1667, 0.1082], ["N", 0.1667, 0.6667, 0.1215], ["N", 0.3333, 1.0, 0.1215], ["N", 0.1667, 0.1667, 0.1215], ["N", 0.3333, 0.5, 0.1215], ["N", 0.5, 0.8333, 0.1215], ["N", 0.5, 0.3333, 0.1215], ["N", 0.6667, 0.6667, 0.1215], ["N", 0.8333, 1.0, 0.1215], ["N", 0.6667, 0.1667, 0.1215], ["N", 0.8333, 0.5, 0.1215], ["N", 0.0, 0.8333, 0.1215], ["N", 1.0, 0.3333, 0.1215], ["Ga", 0.1667, 0.6667, 0.1623], ["Ga", 0.3333, 1.0, 0.1623], ["Ga", 0.1667, 0.1667, 0.1623], ["Ga", 0.3333, 0.5, 0.1623], ["Ga", 0.5, 0.8333, 0.1623], ["Ga", 0.5, 0.3333, 0.1623], ["Ga", 0.6667, 0.6667, 0.1623], ["Ga", 0.8333, 1.0, 0.1623], ["Ga", 0.6667, 0.1667, 0.1623], ["Ga", 0.8333, 0.5, 0.1623], ["Ga", 0.0, 0.8333, 0.1623], ["Ga", 1.0, 0.3333, 0.1623], ["N", 0.0, 0.5, 0.1756], ["N", 0.1667, 0.8333, 0.1756], ["N", 0.0, 0.0, 0.1756], ["N", 0.1667, 0.3333, 0.1756], ["N", 0.3333, 0.6667, 0.1756], ["N", 0.3333, 0.1667, 0.1756], ["N", 0.5, 0.5, 0.1756], ["N", 0.6667, 0.8333, 0.1756], ["N", 0.5, 0.0, 0.1756], ["N", 0.6667, 0.3333, 0.1756], ["N", 0.8333, 0.6667, 0.1756], ["N", 0.8333, 0.1667, 0.1756], ["Ga", 0.0, 0.5, 0.2163], ["Ga", 0.1667, 0.8333, 0.2163], ["Ga", 0.0, 0.0, 0.2163], ["Ga", 0.1667, 0.3333, 0.2163], ["Ga", 0.3333, 0.6667, 0.2163], ["Ga", 0.3333, 0.1667, 0.2163], ["Ga", 0.5, 0.5, 0.2163], ["Ga", 0.6667, 0.8333, 0.2163], ["Ga", 0.5, 0.0, 0.2163], ["Ga", 0.6667, 0.3333, 0.2163], ["Ga", 0.8333, 0.6667, 0.2163], ["Ga", 0.8333, 0.1667, 0.2163], ["N", 0.1667, 0.6667, 0.2297], ["N", 0.3333, 1.0, 0.2297], ["N", 0.1667, 0.1667, 0.2297], ["N", 0.3333, 0.5, 0.2297], ["N", 0.5, 0.8333, 0.2297], ["N", 0.5, 0.3333, 0.2297], ["N", 0.6667, 0.6667, 0.2297], ["N", 0.8333, 1.0, 0.2297], ["N", 0.6667, 0.1667, 0.2297], ["N", 0.8333, 0.5, 0.2297], ["N", 0.0, 0.8333, 0.2297], ["N", 1.0, 0.3333, 0.2297], ["H", 0.3333, 1.0, 0.2509], ["H", 0.1667, 0.1667, 0.2509], ["H", 0.3333, 0.5, 0.2509], ["H", 0.5, 0.8333, 0.2509], ["H", 0.6667, 0.6667, 0.2509], ["H", 0.6667, 0.1667, 0.2509], ["H", 0.8333, 0.5, 0.2509], ["H", 0.0, 0.8333, 0.2509], ["H", 1.0, 0.3333, 0.2509], ["O", 0.1655, 0.3253, 0.6215], ["Si", 0.5698, 0.3486, 0.7013], ["Mg", 0.4213, 0.396, 0.811], ["O", 0.0576, 0.4494, 0.8364], ["Mg", 0.2781, 0.8263, 0.643], ["O", 0.7631, 0.0437, 0.69], ["N", 0.2785, 0.3854, 0.8736], ["O", 0.7149, 0.0244, 0.882], ["O", 0.7078, 0.3886, 0.8789], ["O", 0.346, 0.7068, 0.8101], ["O", 0.3307, 0.4799, 0.7861], ["N", 0.798, 0.6483, 0.7918], ["N", 0.4104, 0.8422, 0.9006], ["Si", 0.7352, 0.4719, 0.7913], ["Mg", 0.8383, 0.0785, 0.7287], ["N", 0.8817, 0.2134, 0.6219], ["Si", 0.1753, 0.1853, 0.9534], ["O", 0.6938, 0.3087, 0.6208], ["Si", 0.1163, 0.1815, 0.6938], ["Si", 0.1812, 0.1336, 0.8008], ["Si", 0.9538, 0.6584, 0.6354], ["O", 0.574, 0.5295, 0.8719], ["Mg", 0.7319, 0.736, 0.7636], ["O", 0.2154, 0.2516, 0.8259], ["O", 0.4948, 0.8587, 0.7284], ["O", 0.5222, 0.2863, 0.6698], ["O", 0.7151, 0.3161, 0.9543], ["N", 0.5535, 0.1039, 0.7863], ["Mg", 0.4511, 0.8219, 0.9418], ["O", 0.5035, 0.5245, 0.9672], ["Mg", 0.4005, 0.1307, 0.8793], ["N", 0.2915, 0.1337, 0.9635], ["N", 0.0002, 0.2079, 0.864], ["N", 0.8174, 0.6731, 0.6209], ["N", 0.2398, 0.8803, 0.6813], ["O", 0.5622, 0.3976, 0.7867], ["O", 0.6293, 0.7925, 0.6224], ["Mg", 0.2311, 0.4993, 0.6429], ["Si", 0.4499, 0.0984, 0.8124], ["Mg", 0.829, 0.9917, 0.9428], ["Si", 0.8513, 0.1796, 0.8836], ["Mg", 0.9972, 0.8036, 0.795], ["O", 0.1963, 0.0055, 0.7376], ["Si", 0.5092, 0.7212, 0.7372], ["N", 0.948, 0.6684, 0.6695], ["Si", 0.8719, 0.2101, 0.6843], ["Si", 0.1325, 0.0409, 0.9031], ["N", 0.5189, 0.1971, 0.8418], ["O", 0.7689, 0.3876, 0.7665], ["N", 0.4383, 0.5401, 0.9187], ["O", 0.9795, 0.7998, 0.7136], ["N", 0.1909, 0.0909, 0.8709], ["Mg", 0.714, 0.6496, 0.8309], ["Mg", 0.9056, 0.4519, 0.7046], ["Si", 0.3581, 0.4607, 0.7026], ["Si", 0.7273, 0.5485, 0.8811], ["N", 0.5462, 0.7417, 0.7718], ["O", 0.9193, 0.2753, 0.7158], ["O", 0.2173, 0.1359, 0.6784], ["O", 0.1628, 0.8345, 0.9619], ["O", 0.6395, 0.9558, 0.9308], ["Mg", 0.7863, 0.6574, 0.6953], ["Mg", 0.2226, 0.3742, 0.7556], ["O", 0.7743, 0.0593, 0.7649], ["O", 0.7299, 0.8091, 0.9628], ["Si", 0.847, 0.343, 0.6349], ["Si", 0.6877, 0.3116, 0.8474], ["Mg", 0.5515, 0.2511, 0.7614], ["O", 0.1496, 0.1836, 0.9197], ["O", 0.0046, 0.0563, 0.715], ["O", 0.3452, 0.1585, 0.625], ["N", 0.857, 0.663, 0.8611], ["Si", 0.3629, 0.5107, 0.9503], ["Si", 0.6709, 0.6652, 0.6348], ["O", 0.985, 0.4571, 0.9593], ["O", 0.91, 0.206, 0.8083], ["O", 0.8449, 0.1709, 0.9639], ["N", 0.3319, 0.6824, 0.6238], ["Si", 0.0786, 0.7523, 0.6925], ["O", 0.7309, 0.4651, 0.707], ["Si", 0.9558, 0.2857, 0.8372], ["Si", 0.2537, 0.7725, 0.8246], ["Si", 0.171, 0.2234, 0.8599], ["O", 0.135, 0.1932, 0.7741], ["Si", 0.5738, 0.9837, 0.9021], ["O", 0.5301, 0.5171, 0.624], ["O", 0.11, 0.8085, 0.623], ["Mg", 0.5686, 0.9483, 0.7682], ["O", 0.0185, 0.0649, 0.9645], ["Si", 0.2438, 0.7292, 0.8909], ["O", 0.7556, 0.5885, 0.9145], ["Si", 0.0348, 0.942, 0.7334], ["N", 0.2169, 0.3518, 0.9613], ["O", 0.1191, 0.7326, 0.9092], ["O", 0.4899, 0.4381, 0.7077], ["N", 0.022, 0.2136, 0.6696], ["N", 0.4924, 0.9669, 0.6262], ["Mg", 0.3234, 0.75, 0.7041], ["O", 0.0195, 0.0499, 0.6242], ["O", 0.2552, 0.0083, 0.9168], ["O", 0.9255, 0.8994, 0.7587], ["N", 0.3227, 0.6384, 0.9599], ["O", 0.1932, 0.5612, 0.9012], ["Mg", 0.9778, 0.587, 0.8388], ["O", 0.2144, 0.3141, 0.7149], ["Mg", 0.9576, 0.7477, 0.899], ["O", 0.5201, 0.6052, 0.8215], ["O", 0.3474, 0.9399, 0.8233], ["O", 0.0424, 0.9894, 0.8081], ["Mg", 0.1313, 0.3616, 0.9073], ["O", 0.5575, 0.1222, 0.9013], ["Si", 0.4914, 0.8141, 0.6354], ["O", 0.4764, 0.7968, 0.6691], ["Mg", 0.64, 0.6419, 0.9376], ["O", 0.1018, 0.634, 0.7085], ["Mg", 0.5324, 0.1612, 0.6418], ["O", 0.4292, 0.9835, 0.9596], ["O", 0.9764, 0.9227, 0.9109], ["Mg", 0.7702, 0.2249, 0.7853], ["N", 0.8304, 0.32, 0.6691], ["O", 0.3323, 0.143, 0.798], ["Mg", 0.4006, 0.3377, 0.6484], ["Mg", 0.1394, 0.6204, 0.9394], ["O", 0.6621, 0.7482, 0.7233], ["O", 0.3317, 0.452, 0.6694], ["Mg", 0.6485, 0.8429, 0.6881], ["O", 0.4516, 0.3061, 0.9022], ["N", 0.2093, 0.7083, 0.8567], ["Mg", 0.3191, 0.061, 0.7058], ["N", 0.9016, 0.2749, 0.9133], ["N", 0.9699, 0.5134, 0.6236], ["Si", 0.4358, 0.6378, 0.7974], ["Si", 0.8587, 0.303, 0.946], ["Mg", 0.6145, 0.3031, 0.9174], ["O", 0.5004, 0.2131, 0.7217], ["Si", 0.4297, 0.4356, 0.8924], ["Mg", 0.1659, 0.0113, 0.6451], ["N", 0.3627, 0.5856, 0.7227], ["O", 0.8069, 0.2523, 0.8557], ["Si", 0.286, 0.9883, 0.9498], ["N", 0.7797, 0.4228, 0.822], ["Si", 0.0146, 0.1924, 0.6342], ["Mg", 0.9292, 0.0631, 0.7858], ["O", 0.1062, 0.7237, 0.8085], ["O", 0.6837, 0.7006, 0.6674], ["Mg", 0.2284, 0.5318, 0.8589]]}, "structure_after_r2scan": {"lattice_angstrom": [[9.567, 5.524, 0.0], [-9.567, 5.524, 0.0], [0.0, 0.0, 48.021]], "sites_fractional": [["Ga", 0.9967, 0.5037, 0.5844], ["Ga", 0.1575, 0.8304, 0.5832], ["Ga", 0.9997, 0.0042, 0.5852], ["Ga", 0.1664, 0.335, 0.5821], ["Ga", 0.3288, 0.6684, 0.5848], ["Ga", 0.3337, 0.1646, 0.5865], ["Ga", 0.5008, 0.5007, 0.5846], ["Ga", 0.6622, 0.8324, 0.5818], ["Ga", 0.4986, 0.9954, 0.5868], ["Ga", 0.6696, 0.3328, 0.5832], ["Ga", 0.8268, 0.6663, 0.5821], ["Ga", 0.8341, 0.1712, 0.5843], ["N", 0.163, 0.6676, 0.5704], ["N", 0.3303, 0.9971, 0.5723], ["N", 0.1686, 0.167, 0.5713], ["N", 0.3348, 0.5019, 0.5715], ["N", 0.4971, 0.8323, 0.5701], ["N", 0.4995, 0.3325, 0.5723], ["N", 0.661, 0.6665, 0.5696], ["N", 0.8321, 0.0007, 0.5719], ["N", 0.6636, 0.1621, 0.5707], ["N", 0.83, 0.501, 0.5693], ["N", 0.9958, 0.8378, 0.5705], ["N", 0.002, 0.3394, 0.5698], ["Ga", 0.166, 0.6663, 0.5301], ["Ga", 0.3337, 0.9999, 0.5311], ["Ga", 0.1674, 0.1663, 0.5305], ["Ga", 0.334, 0.5009, 0.5305], ["Ga", 0.4991, 0.8337, 0.5301], ["Ga", 0.4998, 0.333, 0.5308], ["Ga", 0.6657, 0.6662, 0.5294], ["Ga", 0.8338, 0.0006, 0.5304], ["Ga", 0.6659, 0.1651, 0.5304], ["Ga", 0.8332, 0.4997, 0.5296], ["Ga", 0.9998, 0.8345, 0.53], ["Ga", 0.0002, 0.3348, 0.5299], ["N", 0.0, 0.5, 0.5169], ["N", 0.1667, 0.8333, 0.5169], ["N", 0.0, 0.0, 0.5169], ["N", 0.1667, 0.3333, 0.5169], ["N", 0.3333, 0.6667, 0.5169], ["N", 0.3333, 0.1667, 0.5169], ["N", 0.5, 0.5, 0.5169], ["N", 0.6667, 0.8333, 0.5169], ["N", 0.5, 0.0, 0.5169], ["N", 0.6667, 0.3333, 0.5169], ["N", 0.8333, 0.6667, 0.5169], ["N", 0.8333, 0.1667, 0.5169], ["Ga", 0.0, 0.5, 0.4761], ["Ga", 0.1667, 0.8333, 0.4761], ["Ga", 0.0, 0.0, 0.4761], ["Ga", 0.1667, 0.3333, 0.4761], ["Ga", 0.3333, 0.6667, 0.4761], ["Ga", 0.3333, 0.1667, 0.4761], ["Ga", 0.5, 0.5, 0.4761], ["Ga", 0.6667, 0.8333, 0.4761], ["Ga", 0.5, 0.0, 0.4761], ["Ga", 0.6667, 0.3333, 0.4761], ["Ga", 0.8333, 0.6667, 0.4761], ["Ga", 0.8333, 0.1667, 0.4761], ["N", 0.1667, 0.6667, 0.4628], ["N", 0.3333, 1.0, 0.4628], ["N", 0.1667, 0.1667, 0.4628], ["N", 0.3333, 0.5, 0.4628], ["N", 0.5, 0.8333, 0.4628], ["N", 0.5, 0.3333, 0.4628], ["N", 0.6667, 0.6667, 0.4628], ["N", 0.8333, 1.0, 0.4628], ["N", 0.6667, 0.1667, 0.4628], ["N", 0.8333, 0.5, 0.4628], ["N", 0.0, 0.8333, 0.4628], ["N", 1.0, 0.3333, 0.4628], ["Ga", 0.1667, 0.6667, 0.422], ["Ga", 0.3333, 1.0, 0.422], ["Ga", 0.1667, 0.1667, 0.422], ["Ga", 0.3333, 0.5, 0.422], ["Ga", 0.5, 0.8333, 0.422], ["Ga", 0.5, 0.3333, 0.422], ["Ga", 0.6667, 0.6667, 0.422], ["Ga", 0.8333, 1.0, 0.422], ["Ga", 0.6667, 0.1667, 0.422], ["Ga", 0.8333, 0.5, 0.422], ["Ga", 0.0, 0.8333, 0.422], ["Ga", 1.0, 0.3333, 0.422], ["N", 0.0, 0.5, 0.4087], ["N", 0.1667, 0.8333, 0.4087], ["N", 0.0, 0.0, 0.4087], ["N", 0.1667, 0.3333, 0.4087], ["N", 0.3333, 0.6667, 0.4087], ["N", 0.3333, 0.1667, 0.4087], ["N", 0.5, 0.5, 0.4087], ["N", 0.6667, 0.8333, 0.4087], ["N", 0.5, 0.0, 0.4087], ["N", 0.6667, 0.3333, 0.4087], ["N", 0.8333, 0.6667, 0.4087], ["N", 0.8333, 0.1667, 0.4087], ["Ga", 0.0, 0.5, 0.3679], ["Ga", 0.1667, 0.8333, 0.3679], ["Ga", 0.0, 0.0, 0.3679], ["Ga", 0.1667, 0.3333, 0.3679], ["Ga", 0.3333, 0.6667, 0.3679], ["Ga", 0.3333, 0.1667, 0.3679], ["Ga", 0.5, 0.5, 0.3679], ["Ga", 0.6667, 0.8333, 0.3679], ["Ga", 0.5, 0.0, 0.3679], ["Ga", 0.6667, 0.3333, 0.3679], ["Ga", 0.8333, 0.6667, 0.3679], ["Ga", 0.8333, 0.1667, 0.3679], ["N", 0.1667, 0.6667, 0.3546], ["N", 0.3333, 1.0, 0.3546], ["N", 0.1667, 0.1667, 0.3546], ["N", 0.3333, 0.5, 0.3546], ["N", 0.5, 0.8333, 0.3546], ["N", 0.5, 0.3333, 0.3546], ["N", 0.6667, 0.6667, 0.3546], ["N", 0.8333, 1.0, 0.3546], ["N", 0.6667, 0.1667, 0.3546], ["N", 0.8333, 0.5, 0.3546], ["N", 0.0, 0.8333, 0.3546], ["N", 1.0, 0.3333, 0.3546], ["H", 0.3333, 1.0, 0.3334], ["H", 0.1667, 0.1667, 0.3334], ["H", 0.3333, 0.5, 0.3334], ["H", 0.5, 0.8333, 0.3334], ["H", 0.6667, 0.6667, 0.3334], ["H", 0.6667, 0.1667, 0.3334], ["H", 0.8333, 0.5, 0.3334], ["H", 0.0, 0.8333, 0.3334], ["H", 1.0, 0.3333, 0.3334], ["Ga", 0.0014, 0.494, 0.9985], ["Ga", 0.1664, 0.8318, 0.0004], ["Ga", 0.0035, 0.0081, 0.0011], ["Ga", 0.1737, 0.3398, 0.0005], ["Ga", 0.3331, 0.6621, 0.9984], ["Ga", 0.3317, 0.1642, 0.0015], ["Ga", 0.4996, 0.4978, 0.0041], ["Ga", 0.6745, 0.8272, 0.9977], ["Ga", 0.4922, 0.9977, 0.9979], ["Ga", 0.6716, 0.3285, 0.995], ["Ga", 0.8327, 0.6701, 0.005], ["Ga", 0.8342, 0.1626, 0.0018], ["N", 0.1638, 0.6629, 0.0125], ["N", 0.3316, 0.9965, 0.0147], ["N", 0.1694, 0.1713, 0.0154], ["N", 0.3353, 0.5026, 0.0159], ["N", 0.5051, 0.8346, 0.0105], ["N", 0.5073, 0.3301, 0.012], ["N", 0.6676, 0.6648, 0.0158], ["N", 0.8322, 0.9965, 0.014], ["N", 0.6634, 0.1638, 0.0117], ["N", 0.8337, 0.499, 0.0106], ["N", 0.0009, 0.8366, 0.013], ["N", 0.0017, 0.3326, 0.0138], ["Ga", 0.1667, 0.6657, 0.0534], ["Ga", 0.3337, 0.9996, 0.0544], ["Ga", 0.1673, 0.1681, 0.0548], ["Ga", 0.3325, 0.5003, 0.055], ["Ga", 0.501, 0.8338, 0.0524], ["Ga", 0.5015, 0.332, 0.0534], ["Ga", 0.6661, 0.6675, 0.0555], ["Ga", 0.8327, 0.9991, 0.0541], ["Ga", 0.6649, 0.1659, 0.0531], ["Ga", 0.833, 0.4979, 0.0535], ["Ga", 0.0017, 0.8354, 0.0544], ["Ga", 0.0012, 0.3334, 0.054], ["N", 0.0, 0.5, 0.0674], ["N", 0.1667, 0.8333, 0.0674], ["N", 0.0, 0.0, 0.0674], ["N", 0.1667, 0.3333, 0.0674], ["N", 0.3333, 0.6667, 0.0674], ["N", 0.3333, 0.1667, 0.0674], ["N", 0.5, 0.5, 0.0674], ["N", 0.6667, 0.8333, 0.0674], ["N", 0.5, 0.0, 0.0674], ["N", 0.6667, 0.3333, 0.0674], ["N", 0.8333, 0.6667, 0.0674], ["N", 0.8333, 0.1667, 0.0674], ["Ga", 0.0, 0.5, 0.1082], ["Ga", 0.1667, 0.8333, 0.1082], ["Ga", 0.0, 0.0, 0.1082], ["Ga", 0.1667, 0.3333, 0.1082], ["Ga", 0.3333, 0.6667, 0.1082], ["Ga", 0.3333, 0.1667, 0.1082], ["Ga", 0.5, 0.5, 0.1082], ["Ga", 0.6667, 0.8333, 0.1082], ["Ga", 0.5, 0.0, 0.1082], ["Ga", 0.6667, 0.3333, 0.1082], ["Ga", 0.8333, 0.6667, 0.1082], ["Ga", 0.8333, 0.1667, 0.1082], ["N", 0.1667, 0.6667, 0.1215], ["N", 0.3333, 1.0, 0.1215], ["N", 0.1667, 0.1667, 0.1215], ["N", 0.3333, 0.5, 0.1215], ["N", 0.5, 0.8333, 0.1215], ["N", 0.5, 0.3333, 0.1215], ["N", 0.6667, 0.6667, 0.1215], ["N", 0.8333, 1.0, 0.1215], ["N", 0.6667, 0.1667, 0.1215], ["N", 0.8333, 0.5, 0.1215], ["N", 0.0, 0.8333, 0.1215], ["N", 1.0, 0.3333, 0.1215], ["Ga", 0.1667, 0.6667, 0.1623], ["Ga", 0.3333, 1.0, 0.1623], ["Ga", 0.1667, 0.1667, 0.1623], ["Ga", 0.3333, 0.5, 0.1623], ["Ga", 0.5, 0.8333, 0.1623], ["Ga", 0.5, 0.3333, 0.1623], ["Ga", 0.6667, 0.6667, 0.1623], ["Ga", 0.8333, 1.0, 0.1623], ["Ga", 0.6667, 0.1667, 0.1623], ["Ga", 0.8333, 0.5, 0.1623], ["Ga", 0.0, 0.8333, 0.1623], ["Ga", 1.0, 0.3333, 0.1623], ["N", 0.0, 0.5, 0.1756], ["N", 0.1667, 0.8333, 0.1756], ["N", 0.0, 0.0, 0.1756], ["N", 0.1667, 0.3333, 0.1756], ["N", 0.3333, 0.6667, 0.1756], ["N", 0.3333, 0.1667, 0.1756], ["N", 0.5, 0.5, 0.1756], ["N", 0.6667, 0.8333, 0.1756], ["N", 0.5, 0.0, 0.1756], ["N", 0.6667, 0.3333, 0.1756], ["N", 0.8333, 0.6667, 0.1756], ["N", 0.8333, 0.1667, 0.1756], ["Ga", 0.0, 0.5, 0.2163], ["Ga", 0.1667, 0.8333, 0.2163], ["Ga", 0.0, 0.0, 0.2163], ["Ga", 0.1667, 0.3333, 0.2163], ["Ga", 0.3333, 0.6667, 0.2163], ["Ga", 0.3333, 0.1667, 0.2163], ["Ga", 0.5, 0.5, 0.2163], ["Ga", 0.6667, 0.8333, 0.2163], ["Ga", 0.5, 0.0, 0.2163], ["Ga", 0.6667, 0.3333, 0.2163], ["Ga", 0.8333, 0.6667, 0.2163], ["Ga", 0.8333, 0.1667, 0.2163], ["N", 0.1667, 0.6667, 0.2297], ["N", 0.3333, 1.0, 0.2297], ["N", 0.1667, 0.1667, 0.2297], ["N", 0.3333, 0.5, 0.2297], ["N", 0.5, 0.8333, 0.2297], ["N", 0.5, 0.3333, 0.2297], ["N", 0.6667, 0.6667, 0.2297], ["N", 0.8333, 1.0, 0.2297], ["N", 0.6667, 0.1667, 0.2297], ["N", 0.8333, 0.5, 0.2297], ["N", 0.0, 0.8333, 0.2297], ["N", 1.0, 0.3333, 0.2297], ["H", 0.3333, 1.0, 0.2509], ["H", 0.1667, 0.1667, 0.2509], ["H", 0.3333, 0.5, 0.2509], ["H", 0.5, 0.8333, 0.2509], ["H", 0.6667, 0.6667, 0.2509], ["H", 0.6667, 0.1667, 0.2509], ["H", 0.8333, 0.5, 0.2509], ["H", 0.0, 0.8333, 0.2509], ["H", 1.0, 0.3333, 0.2509], ["O", 0.1666, 0.3275, 0.6217], ["Si", 0.5726, 0.3507, 0.7022], ["Mg", 0.4254, 0.4105, 0.813], ["O", 0.0629, 0.4505, 0.8364], ["Mg", 0.2778, 0.8272, 0.6426], ["O", 0.7636, 0.0494, 0.6904], ["N", 0.2824, 0.3855, 0.8734], ["O", 0.7175, 0.0234, 0.8822], ["O", 0.7133, 0.3926, 0.8787], ["O", 0.3578, 0.7304, 0.8076], ["O", 0.3341, 0.4915, 0.7875], ["N", 0.8024, 0.6541, 0.7932], ["N", 0.4122, 0.8438, 0.9006], ["Si", 0.7381, 0.4776, 0.7922], ["Mg", 0.8414, 0.086, 0.7289], ["N", 0.8818, 0.2151, 0.6221], ["Si", 0.1785, 0.1868, 0.9531], ["O", 0.6921, 0.3082, 0.6208], ["Si", 0.1185, 0.1895, 0.6939], ["Si", 0.1867, 0.1402, 0.8004], ["Si", 0.9527, 0.6602, 0.6354], ["O", 0.5766, 0.5306, 0.8718], ["Mg", 0.7395, 0.7406, 0.7641], ["O", 0.2203, 0.2558, 0.8259], ["O", 0.5056, 0.862, 0.7273], ["O", 0.5198, 0.2824, 0.6712], ["O", 0.7164, 0.3163, 0.9546], ["N", 0.5548, 0.1058, 0.7872], ["Mg", 0.4505, 0.8201, 0.9412], ["O", 0.5071, 0.5298, 0.9674], ["Mg", 0.4029, 0.131, 0.879], ["N", 0.2926, 0.133, 0.9636], ["N", 0.0029, 0.2099, 0.8645], ["N", 0.8155, 0.6748, 0.621], ["N", 0.2362, 0.896, 0.6787], ["O", 0.5643, 0.404, 0.7892], ["O", 0.6278, 0.7923, 0.6222], ["Mg", 0.2373, 0.5012, 0.6435], ["Si", 0.4514, 0.1028, 0.8131], ["Mg", 0.836, 0.9888, 0.9415], ["Si", 0.8523, 0.1802, 0.8835], ["Mg", 0.0016, 0.8108, 0.7957], ["O", 0.202, 0.0132, 0.7368], ["Si", 0.5183, 0.725, 0.7374], ["N", 0.9488, 0.6738, 0.6693], ["Si", 0.8722, 0.2153, 0.6843], ["Si", 0.1345, 0.0425, 0.9029], ["N", 0.522, 0.204, 0.8423], ["O", 0.7663, 0.3923, 0.7666], ["N", 0.4407, 0.5399, 0.9186], ["O", 0.9843, 0.8056, 0.7134], ["N", 0.1911, 0.0899, 0.8707], ["Mg", 0.7176, 0.6629, 0.8316], ["Mg", 0.9075, 0.4578, 0.7048], ["Si", 0.3612, 0.4639, 0.7035], ["Si", 0.7308, 0.5513, 0.8808], ["N", 0.5555, 0.7483, 0.7718], ["O", 0.9233, 0.2826, 0.7156], ["O", 0.2233, 0.1511, 0.6778], ["O", 0.1641, 0.8353, 0.9621], ["O", 0.6417, 0.9504, 0.9309], ["Mg", 0.7863, 0.6641, 0.696], ["Mg", 0.2295, 0.3862, 0.7565], ["O", 0.7783, 0.0658, 0.765], ["O", 0.7403, 0.8087, 0.9635], ["Si", 0.8462, 0.3449, 0.635], ["Si", 0.692, 0.3153, 0.8472], ["Mg", 0.5489, 0.255, 0.7632], ["O", 0.1523, 0.1853, 0.9196], ["O", 0.0078, 0.0611, 0.7145], ["O", 0.3462, 0.158, 0.6253], ["N", 0.8597, 0.667, 0.8609], ["Si", 0.3655, 0.5115, 0.9501], ["Si", 0.669, 0.6656, 0.6351], ["O", 0.9859, 0.4558, 0.9593], ["O", 0.9101, 0.2064, 0.8088], ["O", 0.8444, 0.1696, 0.9639], ["N", 0.3318, 0.6832, 0.6239], ["Si", 0.082, 0.7619, 0.6915], ["O", 0.7332, 0.4706, 0.7067], ["Si", 0.9582, 0.2878, 0.8375], ["Si", 0.2592, 0.7817, 0.8244], ["Si", 0.174, 0.2238, 0.8595], ["O", 0.1413, 0.2025, 0.7739], ["Si", 0.5764, 0.9832, 0.9023], ["O", 0.5285, 0.5173, 0.6243], ["O", 0.1086, 0.8073, 0.6225], ["Mg", 0.5729, 0.953, 0.7687], ["O", 0.0214, 0.0674, 0.9646], ["Si", 0.2469, 0.7299, 0.8902], ["O", 0.7579, 0.5895, 0.9144], ["Si", 0.0399, 0.9483, 0.733], ["N", 0.2217, 0.3525, 0.9618], ["O", 0.1217, 0.7333, 0.9086], ["O", 0.4894, 0.4367, 0.7087], ["N", 0.0229, 0.2196, 0.6697], ["N", 0.4941, 0.9681, 0.6262], ["Mg", 0.3272, 0.747, 0.7052], ["O", 0.02, 0.052, 0.6246], ["O", 0.2559, 0.009, 0.9169], ["O", 0.9323, 0.9058, 0.7586], ["N", 0.3227, 0.6375, 0.9599], ["O", 0.1966, 0.5615, 0.9008], ["Mg", 0.9826, 0.5893, 0.8378], ["O", 0.2144, 0.3203, 0.7154], ["Mg", 0.9619, 0.7516, 0.898], ["O", 0.5228, 0.6211, 0.8229], ["O", 0.3459, 0.9494, 0.8261], ["O", 0.0466, 0.9976, 0.808], ["Mg", 0.1301, 0.3596, 0.9053], ["O", 0.5634, 0.1236, 0.9021], ["Si", 0.4911, 0.815, 0.6355], ["O", 0.4744, 0.7977, 0.6691], ["Mg", 0.6424, 0.6435, 0.9369], ["O", 0.113, 0.647, 0.7071], ["Mg", 0.534, 0.1614, 0.6427], ["O", 0.4299, 0.9824, 0.9599], ["O", 0.9776, 0.9255, 0.9114], ["Mg", 0.7709, 0.2316, 0.7863], ["N", 0.8288, 0.3236, 0.6692], ["O", 0.3352, 0.1454, 0.7973], ["Mg", 0.3945, 0.3306, 0.6502], ["Mg", 0.1394, 0.6155, 0.938], ["O", 0.6687, 0.7483, 0.7231], ["O", 0.3359, 0.4562, 0.6701], ["Mg", 0.6467, 0.8479, 0.689], ["O", 0.4541, 0.3064, 0.9024], ["N", 0.217, 0.7088, 0.856], ["Mg", 0.3261, 0.0727, 0.7053], ["N", 0.9025, 0.275, 0.9134], ["N", 0.9672, 0.515, 0.6235], ["Si", 0.4423, 0.6512, 0.7976], ["Si", 0.8593, 0.3016, 0.9459], ["Mg", 0.6201, 0.3067, 0.9167], ["O", 0.5059, 0.2172, 0.723], ["Si", 0.433, 0.4361, 0.8921], ["Mg", 0.1695, 0.0095, 0.6474], ["N", 0.3683, 0.5889, 0.7238], ["O", 0.8098, 0.2542, 0.8562], ["Si", 0.2873, 0.988, 0.9495], ["N", 0.7876, 0.4216, 0.8216], ["Si", 0.0153, 0.1948, 0.6346], ["Mg", 0.9346, 0.0711, 0.7855], ["O", 0.111, 0.7304, 0.8085], ["O", 0.6814, 0.7025, 0.6675], ["Mg", 0.2357, 0.5341, 0.8581]]}, "definitions": "The barrier for holes is the channel's valence edge less the insulator's, and that for electrons is the insulator's conduction edge less the channel's. By our own rule, the glass's valence edge passes over one filled level for every 20 anions, which in oxides usually puts it 0.2 to 0.7 eV under the highest, and with nitrogen can put it further. Its conduction edge passes over up to as many empty levels that are spread over fewer than ten atoms.", "run_times": ["r²SCAN and HSE06 on the channel's crystal (4 atoms): 11 s on 16 vCPUs (Intel Xeon).", "melt, quench and vibrations of the glass with PET-MAD, 6 runs (129 atoms): 1,989 to 4,084 s each on 4 vCPUs (AMD EPYC).", "r²SCAN relaxation of the glass in the DFT code, 6 runs (129 atoms): 101 to 520 s each on 16 vCPUs (AMD EPYC, Intel Xeon).", "levels of the glass in the DFT code, once with HSE06 and twice with dielectric-dependent PBE0, 6 runs (129 atoms): 189 to 385 s each on 16 vCPUs (AMD EPYC, Intel Xeon).", "melt and quench of the insulator on the channel with PET-MAD, 10 runs (314 atoms): 998 to 2,123 s each on 16 vCPUs (AMD EPYC, Intel Xeon).", "r²SCAN relaxation of the stack in the DFT code, 10 runs (404 atoms): 343 to 2,618 s each on 16 vCPUs (AMD EPYC, Intel Xeon)."]}